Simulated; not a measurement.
{"formula": "AgFeV2O7", "space_group": "P-1", "property": "phonon spectrum", "method": {"name": "harmonic phonons by finite displacements in r²SCAN+U", "program": "The DFT code for the forces and phonopy 4.13 for the interpolation, with our own scripts for the force constants and sums", "known_error": "In our tests of r²SCAN on magnetic insulators, mostly with a U, the highest optical frequency at Γ, without any longitudinal shift, was typically 1% from the measured one and at worst 35% (17 crystals), and the entropy, which lacks the spins' part, up to 22% too low (4)."}, "notes": ["The force constants are from frozen waves at 8 distinct wavevectors, on a superlattice that is at least 11 Å across.", "The LO–TO splitting is from Born charges and ε∞ found by perturbation theory with PBEsol+U, on the crystal as relaxed in PBEsol+U, with a U of 3.5 eV on Fe and 2.4 eV on V, so the longitudinal modes and the highest frequency are less sure than the rest.", "The optical frequencies at Γ are without the shift of the longitudinal modes.", "The sums over the modes are given whether or not the crystal survives to each temperature, and leave out anharmonicity, thermal expansion and the spins' part.", "An instability between the calculated wavevectors could be missed, as could a weak one to a uniform strain.", "The Debye temperature is that of a Debye spectrum with the same mean frequency, and can lie far from the usual one, which rests on the sound waves.", "The dispersion's lines are in the reciprocal axes of the conventional cell, and run from Γ up to the wave that doubles the primitive cell. A point with * is interpolated, which is least sure for the lowest branches, and can make a real mode imaginary. At ζ = 0 the longitudinal modes have their shift for that direction.", "Wavevectors q are in the reciprocal axes of the conventional cell.", "The remaining notes are on the crystal's structure and ground state.", "In our tests on oxides, the gap in r²SCAN with a U missed measured ones by 0.5 eV on average, and was about as often too wide as too narrow.", "r²SCAN+U can choose the wrong magnetic order, or give one to a crystal that really has none."], "structure": {"cell": {"a": 5.617, "b": 7.456, "c": 7.65, "alpha": 64.89, "beta": 89.55, "gamma": 78.83}, "sites": [["Ag", "2i", 0.1682, 0.3363, 0.4601], ["Fe", "2i", 0.1756, 0.3182, 0.9756], ["V", "2i", 0.2975, 0.7817, 0.2467], ["V", "2i", 0.3053, 0.7767, 0.7127], ["O", "2i", 0.08, 0.6544, 0.2271], ["O", "2i", 0.1018, 0.635, 0.8605], ["O", "2i", 0.2087, 0.0156, 0.6609], ["O", "2i", 0.2238, 0.0241, 0.0899], ["O", "2i", 0.3215, 0.7516, 0.4894], ["O", "2i", 0.4114, 0.3013, 0.1749], ["O", "2i", 0.4287, 0.329, 0.794]], "relaxed_in": "r²SCAN+U (U = 2.5 eV on Fe and 1 eV on V)", "starting_structure": "a measured one from the Crystallography Open Database"}, "values": {"has_imaginary_modes": false, "highest_frequency_cm-1": 1034, "optical_frequencies_at_gamma_cm-1": [47, 48, 66, 74, 74, 89, 95, 107, 110, 123, 124, 130, 142, 147, 155, 162, 173, 187, 197, 203, 204, 221, 222, 238, 242, 254, 269, 283, 294, 301, 306, 307, 311, 319, 320, 332, 336, 343, 354, 354, 373, 380, 388, 398, 414, 414, 428, 483, 488, 662, 694, 741, 751, 761, 764, 832, 860, 895, 903, 949, 954, 967, 970], "highest_longitudinal_frequency_at_gamma_cm-1": 1026, "frequencies_at_zone_boundary_cm-1": {"q = (0, 1/2, 0)": [35, 47, 48, 58, 59, 67, 77, 82, 86, 96, 105, 108, 118, 118, 136, 142, 149, 156, 168, 171, 186, 196, 209, 220, 231, 233, 235, 241, 261, 268, 285, 291, 299, 302, 307, 310, 320, 322, 331, 337, 345, 345, 356, 359, 381, 384, 406, 413, 426, 450, 496, 496, 676, 698, 747, 750, 762, 762, 836, 862, 898, 919, 945, 951, 965, 1034], "q = (1/2, 0, 0)": [39, 48, 64, 67, 71, 81, 97, 100, 103, 106, 118, 126, 136, 138, 153, 167, 170, 183, 183, 189, 191, 200, 207, 224, 224, 231, 236, 243, 245, 247, 282, 287, 289, 296, 298, 308, 320, 320, 329, 332, 347, 351, 357, 358, 391, 396, 404, 409, 411, 418, 487, 488, 670, 688, 755, 786, 792, 813, 828, 860, 889, 930, 952, 964, 966, 991], "q = (1/2, 1/2, 0)": [39, 48, 63, 68, 71, 81, 93, 94, 100, 115, 123, 133, 134, 140, 150, 159, 159, 162, 180, 187, 196, 199, 205, 222, 224, 226, 239, 239, 250, 267, 281, 281, 294, 296, 307, 307, 311, 319, 331, 338, 347, 354, 368, 368, 379, 385, 405, 411, 420, 420, 489, 495, 664, 690, 738, 780, 783, 813, 839, 865, 903, 909, 946, 952, 977, 999], "q = (1/2, 1/2, 1/2)": [40, 41, 55, 58, 67, 74, 84, 90, 97, 101, 110, 118, 121, 124, 141, 141, 156, 174, 181, 186, 199, 212, 217, 226, 231, 234, 245, 249, 254, 256, 267, 268, 301, 301, 311, 312, 320, 330, 341, 345, 352, 362, 363, 366, 375, 386, 397, 402, 414, 422, 463, 467, 664, 715, 743, 776, 795, 812, 839, 873, 902, 926, 946, 960, 971, 985], "q = (1/2, 0, 1/2)": [41, 43, 61, 64, 72, 78, 79, 93, 99, 104, 109, 116, 124, 138, 139, 147, 158, 168, 178, 188, 208, 214, 222, 227, 230, 236, 242, 251, 252, 260, 276, 282, 290, 293, 299, 309, 317, 326, 326, 340, 354, 360, 362, 371, 381, 388, 390, 397, 426, 432, 462, 468, 659, 717, 756, 757, 814, 815, 835, 878, 888, 934, 954, 956, 967, 982], "q = (0, 1/2, 1/2)": [44, 47, 52, 61, 68, 69, 77, 83, 88, 100, 104, 112, 118, 127, 131, 140, 140, 158, 162, 177, 187, 189, 204, 208, 220, 224, 225, 241, 255, 266, 284, 297, 306, 310, 318, 322, 324, 331, 334, 338, 354, 356, 366, 374, 374, 385, 404, 414, 431, 432, 464, 473, 668, 719, 745, 753, 780, 806, 857, 879, 889, 909, 947, 948, 985, 1005], "q = (0, 0, 1/2)": [45, 48, 56, 60, 65, 71, 80, 82, 87, 93, 101, 108, 109, 118, 140, 144, 151, 158, 167, 175, 180, 181, 198, 199, 220, 223, 236, 243, 262, 268, 285, 287, 305, 306, 308, 316, 328, 340, 343, 350, 355, 356, 364, 365, 379, 390, 402, 413, 418, 444, 468, 476, 672, 715, 747, 754, 774, 817, 869, 870, 906, 912, 942, 958, 982, 987]}, "dispersion_cm-1": {"(ζ, 0, 0)": {"ζ = 0": [0, 0, 0, 47, 48, 66, 74, 76, 89, 95, 107, 110, 123, 124, 130, 142, 148, 155, 162, 173, 187, 199, 203, 209, 221, 224, 242, 254, 269, 283, 287, 294, 301, 306, 307, 315, 319, 320, 332, 341, 343, 353, 356, 373, 386, 388, 398, 414, 416, 437, 483, 488, 674, 694, 751, 761, 764, 804, 832, 870, 895, 937, 949, 967, 969, 982], "ζ = 1/4*": [32, 37, 49, 56, 61, 70, 81, 87, 102, 108, 110, 125, 128, 134, 144, 156, 157, 170, 171, 183, 185, 190, 206, 215, 218, 220, 239, 251, 258, 268, 285, 292, 294, 303, 307, 314, 317, 325, 330, 334, 337, 353, 358, 365, 386, 396, 401, 412, 412, 428, 485, 488, 672, 691, 753, 772, 777, 811, 829, 865, 892, 933, 954, 963, 968, 986], "ζ = 1/2": [39, 48, 64, 67, 71, 81, 97, 100, 103, 106, 118, 126, 136, 138, 153, 167, 170, 183, 183, 189, 191, 200, 207, 224, 224, 231, 236, 243, 245, 247, 282, 287, 289, 296, 298, 308, 320, 320, 329, 332, 347, 351, 357, 358, 391, 396, 404, 409, 411, 418, 487, 488, 670, 688, 755, 786, 792, 813, 828, 860, 889, 930, 952, 964, 966, 991]}, "(0, ζ, 0)": {"ζ = 0": [0, 0, 0, 47, 48, 66, 74, 74, 89, 95, 107, 110, 123, 124, 130, 142, 148, 155, 162, 173, 187, 198, 203, 208, 221, 225, 240, 242, 261, 269, 288, 294, 301, 306, 309, 319, 320, 330, 336, 339, 343, 353, 354, 373, 380, 388, 398, 414, 417, 450, 486, 488, 674, 694, 746, 751, 761, 765, 832, 860, 895, 909, 949, 964, 967, 1025], "ζ = 1/4*": [27, 29, 48, 52, 63, 66, 76, 79, 85, 92, 104, 110, 113, 128, 130, 142, 145, 154, 163, 172, 186, 196, 205, 209, 229, 237, 240, 248, 261, 262, 282, 294, 301, 304, 312, 314, 320, 325, 332, 336, 339, 351, 356, 368, 380, 386, 404, 413, 421, 450, 491, 492, 675, 696, 746, 752, 760, 764, 834, 861, 896, 914, 947, 957, 967, 1030], "ζ = 1/2": [35, 47, 48, 58, 59, 67, 77, 82, 86, 96, 105, 108, 118, 118, 136, 142, 149, 156, 168, 171, 186, 196, 209, 220, 231, 233, 235, 241, 261, 268, 285, 291, 299, 302, 307, 310, 320, 322, 331, 337, 345, 345, 356, 359, 381, 384, 406, 413, 426, 450, 496, 496, 676, 698, 747, 750, 762, 762, 836, 862, 898, 919, 945, 951, 965, 1034]}, "(0, 0, ζ)": {"ζ = 0": [0, 0, 0, 48, 54, 66, 74, 74, 89, 95, 107, 110, 123, 124, 130, 142, 147, 155, 162, 173, 187, 197, 203, 204, 221, 227, 239, 242, 255, 269, 286, 294, 301, 306, 310, 313, 319, 328, 334, 342, 343, 353, 372, 373, 380, 388, 398, 414, 416, 445, 483, 488, 694, 694, 744, 751, 761, 832, 851, 870, 895, 915, 949, 960, 967, 987], "ζ = 1/4*": [31, 37, 48, 53, 65, 67, 74, 82, 88, 89, 105, 110, 117, 122, 131, 139, 147, 155, 164, 174, 181, 191, 204, 210, 221, 225, 233, 238, 255, 274, 287, 291, 296, 303, 310, 323, 324, 333, 334, 346, 347, 356, 369, 371, 382, 385, 402, 409, 419, 446, 476, 482, 678, 711, 743, 757, 763, 824, 857, 875, 898, 915, 945, 960, 974, 988], "ζ = 1/2": [45, 48, 56, 60, 65, 71, 80, 82, 87, 93, 101, 108, 109, 118, 140, 144, 151, 158, 167, 175, 180, 181, 198, 199, 220, 223, 236, 243, 262, 268, 285, 287, 305, 306, 308, 316, 328, 340, 343, 350, 355, 356, 364, 365, 379, 390, 402, 413, 418, 444, 468, 476, 672, 715, 747, 754, 774, 817, 869, 870, 906, 912, 942, 958, 982, 987]}}, "density_of_states": {"bin_width_cm-1": 100, "percent_of_modes": [14, 19, 18, 20, 9, 0, 2, 6, 6, 7, 1]}, "mean_frequency_cm-1": 367, "mean_frequency_by_element_cm-1": {"Ag": 82, "Fe": 231, "V": 410, "O": 415}, "debye_temperature_of_the_mean_frequency_K": 704, "widest_gap_cm-1": 162, "branch_groups": [{"branches": 52, "range_cm-1": [0, 497], "kinetic_energy_percent": {"O": 60, "V": 17, "Ag": 12, "Fe": 11}}, {"branches": 14, "range_cm-1": [659, 1034], "kinetic_energy_percent": {"O": 77, "V": 23}}], "zero_point_energy_meV_per_atom": 68.2, "vibrational_free_energy_meV_per_atom": {"50 K": 68, "100 K": 66, "200 K": 54, "298 K": 35, "600 K": -60, "1000 K": -240}, "vibrational_entropy_J_per_K_mol_atoms": {"50 K": 2.3, "100 K": 6.8, "200 K": 15.4, "298 K": 22.3, "600 K": 37.0, "1000 K": 49.0}, "isochoric_heat_capacity_J_per_K_mol_atoms": {"50 K": 4.1, "100 K": 9.2, "200 K": 15.6, "298 K": 18.8, "600 K": 22.8, "1000 K": 24.1}, "isochoric_specific_heat_at_298_K_J_per_g_K": 0.549, "mean_on_site_force_constant_N_per_m": {"Ag": 67, "Fe": 212, "V": 741, "O": 236}, "rms_displacement_along_one_axis_at_298_K_Å": {"Ag": 0.14, "Fe": 0.08, "V": 0.077, "O": 0.114}, "rms_displacement_along_one_axis_at_0_K_Å": {"Ag": 0.05, "Fe": 0.041, "V": 0.039, "O": 0.065}, "rms_displacement_by_axis_at_298_K_Å": {"Ag": {"a": 0.134, "b": 0.152, "c": 0.169}, "Fe": {"a": 0.075, "b": 0.081, "c": 0.085}, "V": {"a": 0.076, "b": 0.082, "c": 0.072}, "O": {"a": 0.115, "b": 0.113, "c": 0.117}}}, "ground_state": {"method": "r²SCAN+U", "program": "dft", "energy_above_hull_meV_per_atom": 0, "magnetic_order": "antiferromagnetic"}, "notes_on_the_results": {"notes": ["The zone's boundary is listed only where a wave doubles the cell. The softest mode there has 87% of its kinetic energy on Ag, and moves the atoms mostly along c. Ag moves furthest.", "The forces are those of its calculated antiferromagnetic order at 0 K."]}, "run_times": {"this_property": ["r²SCAN+U single point, 298 runs (spin-polarised): from 52 s (44 atoms, 48 k-points) to 4.7 min (88 atoms, 24 k-points) on 16 vCPUs, summing to 12 h.", "PBEsol+U single point, 2 runs (44 atoms, spin-polarised): 16 s (18 k-points) and 45 s (72 k-points) on 16 vCPUs (AMD EPYC).", "PBEsol+U relaxation (44 atoms, 18 k-points, spin-polarised, 8 steps): 42 s on 16 vCPUs (AMD EPYC).", "PBEsol+U single point with band energies, 3 runs (44 atoms, 72 k-points, spin-polarised): from 78 s (bands at 60 k-points) to 87 s (bands at 78 k-points) on 16 vCPUs (AMD EPYC), summing to 4.1 min.", "PBEsol+U DFPT permittivity and Born charges with their ground state (44 atoms, 48 k-points, further k-points of its own for the field's response, spin-polarised): 7.1 min on 16 vCPUs (AMD EPYC).", "phonopy, phonon spectrum and thermal properties from given force constants (22 atoms): 10 s on 4 vCPUs (AMD EPYC).", "phonopy, phonon density of states from given force constants (22 atoms): 5 s on 4 vCPUs (AMD EPYC).", "phonopy, phonon dispersion from given force constants (22 atoms): 2 s on 4 vCPUs (AMD EPYC).", "Together these used 194 vCPU-hours."]}}